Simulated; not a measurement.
{"formula": "K2H2P2O6·2H2O", "space_group": "P2_1/c", "property": "orbital make-up of the electronic states", "method": {"name": "r²SCAN, with Löwdin's projections of the states", "program": "our DFT code", "known_error": "In our tests on 61 crystals, our DFT code and VASP agreed within 0.05 eV on a centre and 1 point on a share nine times in ten, but another choice of orbitals often changes a share by 10 to 60% of itself, and typically moves a centre by 0.1 eV, or by 0.3 for an early metal's d and 0.7 for a metal's p."}, "notes": ["Our DFT code projects the states on free atoms' orbitals, made orthogonal by Löwdin's method, and our own script averages over energy, so counts and shares are approximate.", "A shell's centre is the mean energy of the middle 80% of its filled states, over all its element's atoms, and its marks are the means around their 10% and 90% points. Its count includes its share of the bonds, so a formally empty shell has one too.", "What a shell has below the lowest energy that is counted, as in the 2s bands of N, O and F, is left out, so its count can be short.", "Energies are from the valence-band top, and states are counted down to −12 eV, or −17 for K 3p. A shell may have gaps between its marks, so its centre is a mean and needn't be a level. Weight in a distant band can pull a mark far out, and the centre too.", "The shares of the highest filled and the lowest empty state are means over any states that are degenerate with them. Those within 0.3 eV can differ, since a flatter band nearby can outweigh that state.", "The remaining notes are on the crystal's structure and ground state.", "The gap in r²SCAN is typically 20 to 30% too narrow, by our tests."], "caution": "Some of these results are doubtful; see the notes after them.", "structure": {"cell": {"a": 14.302, "b": 8.923, "c": 6.667, "beta": 98.26}, "sites": [["K", "4e", 0.1307, 0.1594, 0.1173], ["K", "4e", 0.3186, 0.6182, 0.9132], ["H", "4e", 0.0812, 0.6794, 0.7862], ["H", "4e", 0.2026, 0.5627, 0.3921], ["H", "4e", 0.3084, 0.5438, 0.4456], ["H", "4e", 0.3188, 0.1686, 0.5665], ["H", "4e", 0.3172, 0.2165, 0.8939], ["H", "4e", 0.4913, 0.1592, 0.3142], ["P", "4e", 0.0602, 0.5665, 0.0673], ["P", "4e", 0.4896, 0.0518, 0.8498], ["O", "4e", 0.0207, 0.7098, 0.1439], ["O", "4e", 0.1156, 0.6009, 0.8806], ["O", "4e", 0.1228, 0.0288, 0.717], ["O", "4e", 0.2554, 0.5931, 0.4951], ["O", "4e", 0.278, 0.2093, 0.4493], ["O", "4e", 0.3841, 0.0608, 0.778], ["O", "4e", 0.456, 0.6977, 0.6403], ["O", "4e", 0.4587, 0.0578, 0.2841]], "relaxed_in": "r²SCAN", "starting_structure": "a measured one from the Crystallography Open Database"}, "values": {"filled_shells": {"K 3p": {"electrons_per_atom": 6.0, "centre_eV": -11.25, "lower_mark_eV": -11.4, "upper_mark_eV": -11.2}, "H 1s": {"electrons_per_atom": 0.4, "centre_eV": -6.83, "lower_mark_eV": -8.9, "upper_mark_eV": -3.9}, "P 3p": {"electrons_per_atom": 1.5, "centre_eV": -5.14, "lower_mark_eV": -8.7, "upper_mark_eV": -1.6}, "O 2p": {"electrons_per_atom": 5.0, "centre_eV": -3.0, "lower_mark_eV": -7.1, "upper_mark_eV": -0.9}}, "shares_within_0.3_eV_of_the_valence_band_top_percent": {"O 2p": 74, "P 3p": 9, "H 1s": 1, "the rest": 16}, "shares_within_0.3_eV_of_the_conduction_band_bottom_percent": {"H 1s": 9, "P 3p": 8, "O 2p": 6, "the rest": 77}, "shares_of_the_highest_filled_state_percent": {"O 2p": 74, "P 3p": 10, "H 1s": 1, "the rest": 15}, "shares_of_the_lowest_empty_state_percent": {"H 1s": 8, "P 3p": 7, "O 2p": 4, "the rest": 81}}, "ground_state": {"method": "r²SCAN", "program": "our DFT code", "energy_above_hull_meV_per_atom": 57, "magnetic_order": "none"}, "notes_on_the_results": {"notes": ["The highest energy at which K 3p holds most of the states is −11.13 eV, and the next band begins 1.15 eV above that.", "The rest of the states lies in shells that aren't named, such as most elements' outer s, or in no orbital, as between the atoms. At the conduction-band bottom it is so large that the named shells are a poor description. Most metals' empty p shells aren't projected on, so their neighbours' counts and shares take in part of that weight."]}, "run_times": {"this_property": ["Our DFT code, r²SCAN single point with density of states (72 atoms, 36 k-points, 252-point k-mesh for the density of states): 2.4 min on 16 vCPUs (AMD EPYC)."]}}